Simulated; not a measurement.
{"formula": "CaMgSi2O6", "space_group": "C2/c", "property": "the bulk modulus, at the volume where the RPA's energy is least", "method": {"name": "the RPA on the bulk modulus, starting from the crystal as relaxed in r²SCAN", "program": "VASP 6.6.1; our DFT code", "by_quantity": ["bulk modulus: RPA; Reuss's bound; only a stand-in for this quantity"], "in_general": "Exact exchange plus correlation in the random-phase approximation (RPA), on r²SCAN's orbitals, at five volumes, without vibrations. The ground state's own method gives the curve's shape. Against measurements listed by Goldzak et al. (2022) and Levämäki et al. (2014), it missed on average by 2% for seven simple insulators, 4% for ten nonmagnetic transition metals and 7% for five soft metals. r²SCAN missed by 3, 8 and 6%. VASP gives the exchange and correlation energies, or our DFT code for a soft metal, and in a check the other repeats them. Our own scripts choose the cells, combine and extrapolate the runs, and fit the curve.", "caveats": ["The error is judged from the energies' scatter and their changes with the settings, and from the error of the volume, on which a modulus depends steeply. It leaves out the RPA's own error."]}, "notes": ["VASP calculated the energy by the RPA, with exact exchange, on r²SCAN's orbitals, at 9.00, 9.94, 10.99, 12.14 and 13.42 Å³ per atom. The cell's shape changes as it does under a slight pressure in r²SCAN. At each volume, r²SCAN relaxed the atoms.", "The error is judged from the energies' scatter and their changes with the settings, and from the error of the volume, on which a modulus depends steeply. It leaves out the RPA's own error. The calculations went as far as 16 k-points."], "structure": {"cell": {"a": 9.759, "b": 8.907, "c": 5.26, "beta": 105.99}, "sites": [["Ca", "4e", 0, 0.1993, 0.25], ["Mg", "4e", 0, 0.5913, 0.25], ["Si", "8f", 0.2136, 0.0935, 0.7691], ["O", "8f", 0.1156, 0.4123, 0.1425], ["O", "8f", 0.1382, 0.2505, 0.6799], ["O", "8f", 0.1494, 0.0174, 0.0028]], "relaxed_in": "r²SCAN", "starting_structure": "a measured one from the Crystallography Open Database"}, "values": {"bulk_modulus_by_the_RPA_in_GPa": "118 (Reuss's bound; only a stand-in for this quantity)"}, "notes_on_the_results": {"notes": ["Bulk modulus by the RPA: 118 ± 9 GPa, at zero pressure and without vibrations. That is at 10.96 Å³ per atom, where its energy is least.", "From the same cells r²SCAN gives 114 GPa, at its own 10.99 Å³ per atom. The two methods' own moduli differ by no more than the error, so this doesn't settle which is the larger.", "Both methods' values here are for a cell whose shape is free, which is Reuss's bound. This crystal yields unevenly, so in r²SCAN Hill's mean, which a ground state's stiffness gives, is about 4% higher. That difference comes from the definition, and not from the method.", "At those volumes the RPA's energy lies 196, 44, 0, 36 and 122 meV per atom above the lowest of them, and r²SCAN's figures are 194, 44, 0, 34 and 119.", "r²SCAN's curve is scaled and tilted to fit the RPA's energies, which scatter about it by 0.5 meV per atom. The symmetry is kept, so nothing here tests whether the crystal is stable."], "on_the_method": {"uncertainty_of_the_calculation": {"bulk modulus": "9 GPa"}}}, "run_times": {"this_calculation": ["Our DFT code, r²SCAN relaxation in a fixed cell, 9 runs (20 atoms, 168 k-points): from 12 s (2 steps) to 1.9 min (11 steps) on 16 vCPUs, summing to 7.3 min."]}}